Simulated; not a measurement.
{"formula": "Zr6CoPd2", "space_group": "P-62m", "property": "orbital make-up of the electronic states", "method": {"name": "r²SCAN, with Löwdin's projections of the states", "program": "our DFT code", "known_error": "In our tests on 61 crystals, our DFT code and VASP agreed within 0.05 eV on a centre and 1 point on a share nine times in ten, but another choice of orbitals often changes a share by 10 to 60% of itself, and typically moves a centre by 0.1 eV, or by 0.3 for an early metal's d and 0.7 for a metal's p."}, "notes": ["Our DFT code projects the states on free atoms' orbitals, made orthogonal by Löwdin's method, and our own script averages over energy, so counts and shares are approximate.", "A shell's centre is the mean energy of the middle 80% of its filled states, over all its element's atoms, and its marks are the means around their 10% and 90% points. Its count includes its share of the bonds, so a formally empty shell has one too.", "Energies are from the Fermi level, and states are counted down to −12 eV, or −17 for Zr 4d. A shell may have gaps between its marks, so its centre is a mean and needn't be a level. Weight in a distant band can pull a mark far out, and the centre too.", "Densities of states are of both spins, and are converged to about 5%, except beside narrow peaks and in dips. Those at the Fermi level are averaged over about 0.1 eV, so beside a steep edge they take in its tail.", "The rest of the states lies in shells that aren't named, such as most elements' outer s, or in no orbital, as between the atoms. Most metals' empty p shells aren't projected on, so their neighbours' counts and shares take in part of that weight.", "The remaining notes are on the crystal's structure and ground state.", "r²SCAN puts the magnetic metals Cr, Fe and Co too low in energy beside many of their compounds, so one that has been made can seem unstable, most of all where that element is among its competing phases."], "values": {"filled_shells": {"Zr 4d": {"electrons_per_atom": 3.1, "centre_eV": -1.71, "lower_mark_eV": -3.9, "upper_mark_eV": -0.2}, "Co 3d": {"electrons_per_atom": 7.9, "centre_eV": -2.31, "lower_mark_eV": -3.1, "upper_mark_eV": -1.1}, "Pd 4d": {"electrons_per_atom": 9.2, "centre_eV": -3.63, "lower_mark_eV": -4.2, "upper_mark_eV": -2.3}}, "states_at_the_fermi_level_per_eV_per_atom": 0.79, "mean_states_per_eV_per_atom_in_ranges_from_the_fermi_level": {"−1.5 to 0 eV": 0.98, "−0.3 to 0 eV": 1.31, "0 to 0.3 eV": 0.9, "0 to 1.5 eV": 1.01}, "shares_at_the_fermi_level_percent": {"Zr 4d": 76, "Co 3d": 6, "Pd 4d": 5, "the rest": 12}, "states_at_the_fermi_level_per_eV_per_atom_of_its_element": {"Zr 4d": 0.9, "Co 3d": 0.44, "Pd 4d": 0.19}}, "structure": {"cell": {"a": 7.808, "c": 3.339}, "sites": [["Zr", "3f", 0.4077, 0, 0], ["Zr", "3g", 0.758, 0, 0.5], ["Co", "1a", 0, 0, 0], ["Pd", "2d", "1/3", "2/3", 0.5]], "relaxed_in": "r²SCAN", "starting_structure": "a calculated one from the Alexandria database"}, "ground_state": {"method": "r²SCAN", "program": "our DFT code", "energy_above_hull_meV_per_atom": 72, "magnetic_order": "none"}, "notes_on_the_results": {"notes": ["Within 1.5 eV of the Fermi level the density of states, per eV and atom and averaged over about 0.1 eV, is highest (1.57) at −0.30 eV. It stays above half of that from −0.83 to −0.03 eV. Within 1.5 eV of the Fermi level it is lowest (0.63) at −1.00 eV."]}, "run_times": {"this_property": ["Our DFT code, r²SCAN single point with density of states (9 atoms, 396 k-points, 2,000-point k-mesh for the density of states): 26 s on 16 vCPUs (AMD EPYC)."]}}